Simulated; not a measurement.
{"formula": "LaMnNiGe2", "space_group": "I-4m2", "property": "magnetocrystalline anisotropy and orbital moments", "method": {"name": "r²SCAN with spin–orbit coupling, in the projected form, by second variation, summed by tetrahedra", "program": "dft", "known_error": "On 20 ferromagnetic metals in our tests, given their measured structures and orders, it had the measured easy direction for 16 and the anisotropy constant within a factor of two for 10, but another order can reverse its sign. r²SCAN has no unique form for spins that can tilt. On 60 random magnets with small cells, in the DFT code but with smearing, older PAW data and coarser k-meshes, the spin–orbit part in its multicollinear form, which we trust less, differed from the projected form's by a median of 21%, and had the other sign for 6. In the projected form, second variation came within 10% of self-consistent runs for 56 of the 58 of those that had both."}, "notes": ["These values belong to the calculated collinear order, which may well not be the real one, and another order would have others.", "The anisotropy is for 0 K, and includes the dipolar energy. We haven't tested the orbital moments against measurements.", "The remaining notes are on the crystal's structure and ground state.", "r²SCAN can give a metal moments that are too large, or that the real one lacks, and can choose the wrong order."], "structure": {"cell": {"a": 4.207, "c": 10.397}, "sites": [["La", "2a", 0, 0, 0], ["Mn", "2c", 0, 0.5, 0.25], ["Ni", "2d", 0, 0.5, 0.75], ["Ge", "4e", 0, 0, 0.3743]], "relaxed_in": "r²SCAN", "starting_structure": "a calculated one from the Alexandria database"}, "values": {"anisotropy_constant_MJ_per_m3": -0.32, "anisotropy_energy_meV_per_magnetic_atom": -0.19, "easy_plane_at_right_angles_to": "c", "direction_is_clear_of_the_k_point_error": true, "field_that_turns_it_out_of_the_plane_T": 1.6, "spin_magnetisation_T": 0.52, "orbital_moments_μB": {"spins along c": {"La": -0.003, "Mn": 0.009, "Ni": 0.024}, "spins along a": {"La": 0.002, "Mn": 0.012, "Ni": 0.023}}}, "ground_state": {"method": "r²SCAN", "program": "dft", "energy_above_hull_meV_per_atom": 19, "magnetic_order": "ferromagnetic"}, "notes_on_the_results": {"notes": ["Spin–orbit coupling is added to the collinear state by second variation. In r²SCAN the spin moments within atomic spheres are La 0.04, Mn 3.65, Ni 0.31, Ge −0.05 μB. The magnetic atoms are taken to be those of Mn.", "The spins lie in the plane at right angles to c. Along c they cost 0.187 meV per magnetic atom more, so K = −0.325 MJ/m³, to within about 0.011 from the k-points and how they are summed.", "In meV per magnetic atom, the energy along a less that along c is made of −0.169 from spin–orbit coupling in second variation with smearing, +0.007 from removing the smearing and −0.025 from the dipolar fields between the atoms (without a sample's shape). Half the change in each element's spin–orbit energy is La −0.076, Mn −0.022, Ni −0.054, Ge −0.011. That splits what two elements cause together equally between them, and would add up to the first part if second order were exact.", "Orbital moments are means over a site's atoms, projected on orthogonalised (Löwdin) atomic orbitals, in second variation, and positive where parallel to the atom's spin.", "As a magnet it has no easy axis, and so no magnetic hardness.", "The dipolar part is summed over the spin density of the run without spin–orbit coupling. It leaves out each atom's field on itself, taking an atom to be all the points that lie nearest to it. With touching spheres as the atoms, it would be −0.020 meV per magnetic atom, in place of −0.025.", "In its projected form, r²SCAN sees the spin density only along the direction that is being tested, so a tilt of the spins away from that direction has no exchange field.", "The finest k-mesh has 4,096 points. The directions' energies are summed on it by tetrahedra, which have no smearing but converge more slowly with the k-mesh. The density, the spin and orbital moments and the elements' shares have a Gaussian smearing of 0.1 eV. The PAW data and the cutoff, of 528 eV, are the defaults of the DFT code."]}, "run_times": {"this_property": ["r²SCAN single point (5 atoms, 512 k-points, spin-polarised): 27 s on 4 vCPUs (Intel Xeon).", "NumPy and SciPy, dipolar sum over the spin density: 3 s on 4 vCPUs (Intel Xeon).", "r²SCAN single point with force-theorem magnetic anisotropy, continued from the converged state, 2 runs (5 atoms, 512 k-points, spin-polarised): 63 s and 3.0 min (4,096-point k-mesh for the non-self-consistent bands) on 4 vCPUs (Intel Xeon).", "Together these used 18 vCPU-minutes."]}}